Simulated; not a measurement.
{"formula": "NbVNi", "space_group": "Imma", "property": "electric field gradients and quadrupole couplings", "method": {"name": "r²SCAN", "program": "our DFT code", "known_error": "In our tests on 74 crystals, none a known magnet or with a U, 83 quadrupole couplings lay typically 10% from the measured ones, but small ones can be far off, and in four salts with nearly degenerate d orbitals Fe's Mössbauer splittings were mostly 1.6 to 3 times too large."}, "notes": ["The gradients are for atoms at rest. Vzz is the tensor's principal value of largest size. A coupling is the size of eQVzz/h, for the isotope's tabulated quadrupole moment Q (Stone, IAEA, INDC(NDS)-0833, 2021).", "The gradient at Ni is less sure than the known error says. In our repeats of gradients over 0.3 × 10²¹ V/m² that passed our other checks, our DFT code's and VASP's sizes differed by over a quarter at 17 of 48 sites of Ni and 12 of 44 of Ir, against 4% of all others.", "The gradients are those of the magnetic state, whose order, uneven filling of the orbitals or slight distortion can give a site a gradient or an asymmetry that the structure's symmetry forbids. Where it makes a site's atoms differ, the largest is given. An NQR line leaves out the hyperfine field of that order, which would split it."], "caution": "Some of these results are doubtful; see the notes after them.", "structure": {"cell": {"a": 4.794, "b": 4.988, "c": 6.972}, "sites": [["Nb", "4e", 0, 0.25, 0.623], ["V", "4c", 0.25, 0.25, 0.25], ["Ni", "4a", 0, 0, 0]], "relaxed_in": "r²SCAN", "starting_structure": "a calculated one from the Alexandria database"}, "values": {"sites": {"Nb": {"Vzz_1e21_V_per_m2": 0.62, "asymmetry": 0.13, "Vzz_axis": "along a", "isotope": "93Nb", "quadrupole_coupling_size_MHz": 4.82, "highest_NQR_line_MHz": 0.802}, "V": {"Vzz_1e21_V_per_m2": 1.88, "asymmetry": 0.68, "isotope": "51V", "quadrupole_coupling_size_MHz": 2.37, "highest_NQR_line_MHz": 0.483}, "Ni": {"Vzz_1e21_V_per_m2": -2.79, "asymmetry": 0.51, "isotope": "61Ni", "quadrupole_coupling_size_MHz": 10.9, "highest_NQR_line_MHz": 5.7}}}, "ground_state": {"method": "r²SCAN", "program": "our DFT code", "energy_above_hull_meV_per_atom": 44, "magnetic_order": "ferromagnetic"}, "notes_on_the_results": {"notes": ["By Löwdin's projections, Nb's d orbitals hold 4.43 electrons, and dxy + dx²−y² − (dxz + dyz)/2 − dz² is +0.06, with z along the axis of Vzz. These counts move charge from anions to cations, so they compare only between sites with like neighbours, and to about 0.03 electron. A positive imbalance makes Vzz more positive, but uneven p orbitals, which aren't counted, often outweigh it.", "At V and Ni, a coarser mesh of k-points may change the gradient by up to a quarter, or by 0.04 × 10²¹ V/m² where it is small.", "The remaining notes are on the crystal's structure and ground state.", "The crystal lies 44 meV per atom above another structure of this formula, one from our own calculations in space group Ama2.", "DFT often gives a metal weak moments that the real one lacks, so this one's may not be real."]}, "run_times": {"this_property": ["Our DFT code, r²SCAN single point with electric field gradients, 2 runs (6 atoms, spin-polarised): 27 s (13×13×13 k-mesh) and 64 s (4,608 k-points) on 16 vCPUs (AMD EPYC).", "Our DFT code, r²SCAN single point (6 atoms, 1,152 k-points, spin-polarised): 32 s on 16 vCPUs (Intel Xeon).", "Together these used 33 vCPU-minutes."]}}